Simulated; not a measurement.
{"formula": "Ni7Rh2Cu", "space_group": "P-1", "property": "orbital make-up of the electronic states", "method": {"name": "r²SCAN, with Löwdin's projections of the states", "program": "our DFT code", "known_error": "In our tests on 61 crystals, our DFT code and VASP agreed within 0.05 eV on a centre and 1 point on a share nine times in ten, but another choice of orbitals often changes a share by 10 to 60% of itself, and typically moves a centre by 0.1 eV, or by 0.3 for an early metal's d and 0.7 for a metal's p."}, "notes": ["Our DFT code projects the states on free atoms' orbitals, made orthogonal by Löwdin's method, and our own script averages over energy, so counts and shares are approximate.", "A shell's centre is the mean energy of the middle 80% of its filled states, over all its element's atoms, and its marks are the means around their 10% and 90% points. Its count includes its share of the bonds, so a formally empty shell has one too.", "Energies are from the Fermi level, and states are counted down to −12 eV. A shell may have gaps between its marks, so its centre is a mean and needn't be a level. Weight in a distant band can pull a mark far out, and the centre too.", "Densities of states are of both spins, and are converged to about 5%, except beside narrow peaks and in dips. Those at the Fermi level are averaged over about 0.1 eV, so beside a steep edge they take in its tail.", "The rest of the states lies in shells that aren't named, such as most elements' outer s, or in no orbital, as between the atoms. Most metals' empty p shells aren't projected on, so their neighbours' counts and shares take in part of that weight.", "The remaining notes are on the crystal's structure and ground state.", "r²SCAN can give a metal moments that are too large, or that the real one lacks, and can choose the wrong order."], "caution": "The crystal's structure or ground state is in some doubt; see the notes after the results.", "values": {"filled_shells": {"Ni 3d": {"electrons_per_atom": 8.8, "centre_eV": -2.25, "lower_mark_eV": -4.3, "upper_mark_eV": -0.7}, "Rh 4d": {"electrons_per_atom": 8.4, "centre_eV": -3.19, "lower_mark_eV": -5.3, "upper_mark_eV": -0.7}, "Cu 3d": {"electrons_per_atom": 9.7, "centre_eV": -3.08, "lower_mark_eV": -4.7, "upper_mark_eV": -1.4}}, "states_at_the_fermi_level_per_eV_per_atom": 0.9, "mean_states_per_eV_per_atom_in_ranges_from_the_fermi_level": {"−1.5 to 0 eV": 1.68, "−0.3 to 0 eV": 0.9, "0 to 0.3 eV": 1.08, "0 to 1.5 eV": 0.68}, "shares_at_the_fermi_level_percent": {"Ni 3d": 72, "Rh 4d": 17, "Cu 3d": 3, "the rest": 8}, "states_at_the_fermi_level_per_eV_per_atom_of_its_element": {"Ni 3d": 0.92, "Rh 4d": 0.76, "Cu 3d": 0.22}}, "structure": {"cell": {"a": 4.362, "b": 4.373, "c": 6.703, "alpha": 108.86, "beta": 102.5, "gamma": 99.67}, "sites": [["Ni", "1a", 0, 0, 0], ["Ni", "2i", 0.2032, 0.4015, 0.3971], ["Ni", "2i", 0.2982, 0.6014, 0.1], ["Ni", "2i", 0.4075, 0.8014, 0.8044], ["Rh", "2i", 0.1052, 0.2064, 0.7059], ["Cu", "1f", 0.5, 0, 0.5]], "relaxed_in": "r²SCAN", "starting_structure": "a calculated one from the Alexandria database"}, "ground_state": {"method": "r²SCAN", "program": "our DFT code", "energy_above_hull_meV_per_atom": 23, "magnetic_order": "ferromagnetic"}, "notes_on_the_results": {"notes": ["Within 1.5 eV of the Fermi level the density of states, per eV and atom and averaged over about 0.1 eV, is highest (2.50) at the lower end of that range. Within 1.5 eV of the Fermi level it is lowest (0.30) at the upper end of that range.", "The remaining notes are on the crystal's structure and ground state.", "The ground state leaves out spin–orbit coupling, which is strong on Rh, and can change or remove the moments, and with them the order and any gap."]}, "run_times": {"this_property": ["Our DFT code, r²SCAN single point with density of states (10 atoms, 486 k-points, 2,992-point k-mesh for the density of states, spin-polarised): 7.8 min on 16 vCPUs (Intel Xeon)."]}}